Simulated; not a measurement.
{"material": "amorphous Sr₀.₇Ta₀.₃O₁.₄₅ on GaN", "family": "amorphous insulators on GaN and silicon carbide", "design": {"channel": "GaN", "host": "Sr", "guest": "Ta", "share": 0.3, "nitrogen": 0}, "what": "one periodic stack of amorphous Sr₀.₇Ta₀.₃O₁.₄₅ and GaN(0001), with two interfaces", "formula": "Ga120Sr28Ta12H18N120O67", "method": "Quenched from the melt with the learned potential PET-MAD, and partly relaxed in r²SCAN with the channel's inner planes held. The barriers use this stack's line-up, HSE06 edges for the channel, and dielectric-dependent PBE0 edges for the vibrating glass. The channel is two mirrored halves, whose backs are capped with hydrogen and face each other across a gap.", "check_against_measurements": {"summary": "Barriers for holes were compared with 18 photoemission values from three groups, mostly of simple oxides on GaN. A change of insulator within one group's values was 0.63 eV off, against 1.03 eV for predicting no change, but among the metal oxides alone it was hardly better than predicting no change. Barriers for electrons failed the same check (1.6 eV off, no better than no change), and oxynitrides, the interface's own dipole and the other properties are unchecked.", "properties": {"barrier for holes": {"bar": "missed, with an error in a change of 0.63 eV, where 0.5 was allowed and predicting no change gives 1.03", "least_change_taken_as_resolved": "0.65 eV"}}, "failed": {"barrier for electrons": "an error in a change of 1.63 eV, against a bar of 0.50 and 1.60 for predicting no change"}}, "known_limit": "Against 12 measured cases on GaN and SiC, ten of this method's conduction edges were within about 0.8 eV, as often high as low. MgO's was about 3 eV too low, and that of an oxide of Al and Ti 1.5 eV too high. So a change in the barrier for electrons between insulators was no better than predicting none.", "caveats": ["By our own rule, a cell is partly crystallised if its cations' strongest Bragg peak is over half a perfect crystal's. Glassy ones have 0.15 to 0.4 of it, and some lie between.", "The hybrid's gaps of these glasses can miss those of real films by about 2 eV either way. Silica's is 9.9 eV against a measured 8.9 (Afanas'ev and Stesmans, 2000), and MgO's barriers on GaN are 2.3 eV for holes and 0.1 for electrons, against a measured 1.2 and 2.8 (Supardan and colleagues, 2019)."], "quench_ps": 13.8, "partly_crystallised": false, "strongest_bragg_peak_of_the_cations": 0.221, "barriers_ev": {"electrons": 1.716, "holes": 0.626}, "r2scan_gap_at_one_k_point_ev": 1.734, "largest_force_left_ev_angstrom": 0.072, "structure_from_learned_potential": {"lattice_angstrom": [[9.567, 5.524, 0.0], [-9.567, 5.524, 0.0], [0.0, 0.0, 48.78]], "sites_fractional": [["Ga", 0.997, 0.5101, 0.5748], ["Ga", 0.1735, 0.8367, 0.5666], ["Ga", 0.0071, 0.9924, 0.5767], ["Ga", 0.1657, 0.3425, 0.5763], ["Ga", 0.3491, 0.6726, 0.577], ["Ga", 0.3081, 0.1513, 0.5736], ["Ga", 0.4959, 0.4886, 0.5768], ["Ga", 0.6882, 0.8353, 0.5745], ["Ga", 0.5036, 0.0023, 0.5786], ["Ga", 0.6608, 0.3274, 0.5772], ["Ga", 0.8323, 0.6848, 0.5739], ["Ga", 0.8417, 0.1748, 0.5774], ["N", 0.174, 0.6688, 0.5625], ["N", 0.3394, 0.0022, 0.5608], ["N", 0.1566, 0.1744, 0.5609], ["N", 0.3353, 0.5008, 0.5628], ["N", 0.5152, 0.8409, 0.5637], ["N", 0.4888, 0.3188, 0.5628], ["N", 0.6569, 0.6579, 0.5609], ["N", 0.8445, 0.0094, 0.5628], ["N", 0.6709, 0.1661, 0.5632], ["N", 0.8281, 0.5083, 0.5638], ["N", 0.0068, 0.8339, 0.5597], ["N", 0.0014, 0.3452, 0.5626], ["Ga", 0.1679, 0.6645, 0.5214], ["Ga", 0.3372, 0.0029, 0.5208], ["Ga", 0.165, 0.1683, 0.5217], ["Ga", 0.3338, 0.4996, 0.5227], ["Ga", 0.5025, 0.8351, 0.5232], ["Ga", 0.4991, 0.3319, 0.5227], ["Ga", 0.664, 0.665, 0.5214], ["Ga", 0.8349, 0.0022, 0.5226], ["Ga", 0.6674, 0.1662, 0.5232], ["Ga", 0.8316, 0.5004, 0.5227], ["Ga", 0.9991, 0.8338, 0.5201], ["Ga", 0.0001, 0.3338, 0.5225], ["N", 0.0, 0.5, 0.5088], ["N", 0.1667, 0.8333, 0.5088], ["N", 0.0, 0.0, 0.5088], ["N", 0.1667, 0.3333, 0.5088], ["N", 0.3333, 0.6667, 0.5088], ["N", 0.3333, 0.1667, 0.5088], ["N", 0.5, 0.5, 0.5088], ["N", 0.6667, 0.8333, 0.5088], ["N", 0.5, 0.0, 0.5088], ["N", 0.6667, 0.3333, 0.5088], ["N", 0.8333, 0.6667, 0.5088], ["N", 0.8333, 0.1667, 0.5088], ["Ga", 0.0, 0.5, 0.4687], ["Ga", 0.1667, 0.8333, 0.4687], ["Ga", 0.0, 0.0, 0.4687], ["Ga", 0.1667, 0.3333, 0.4687], ["Ga", 0.3333, 0.6667, 0.4687], ["Ga", 0.3333, 0.1667, 0.4687], ["Ga", 0.5, 0.5, 0.4687], ["Ga", 0.6667, 0.8333, 0.4687], ["Ga", 0.5, 0.0, 0.4687], ["Ga", 0.6667, 0.3333, 0.4687], ["Ga", 0.8333, 0.6667, 0.4687], ["Ga", 0.8333, 0.1667, 0.4687], ["N", 0.1667, 0.6667, 0.4556], ["N", 0.3333, 1.0, 0.4556], ["N", 0.1667, 0.1667, 0.4556], ["N", 0.3333, 0.5, 0.4556], ["N", 0.5, 0.8333, 0.4556], ["N", 0.5, 0.3333, 0.4556], ["N", 0.6667, 0.6667, 0.4556], ["N", 0.8333, 1.0, 0.4556], ["N", 0.6667, 0.1667, 0.4556], ["N", 0.8333, 0.5, 0.4556], ["N", 0.0, 0.8333, 0.4556], ["N", 1.0, 0.3333, 0.4556], ["Ga", 0.1667, 0.6667, 0.4155], ["Ga", 0.3333, 1.0, 0.4155], ["Ga", 0.1667, 0.1667, 0.4155], ["Ga", 0.3333, 0.5, 0.4155], ["Ga", 0.5, 0.8333, 0.4155], ["Ga", 0.5, 0.3333, 0.4155], ["Ga", 0.6667, 0.6667, 0.4155], ["Ga", 0.8333, 1.0, 0.4155], ["Ga", 0.6667, 0.1667, 0.4155], ["Ga", 0.8333, 0.5, 0.4155], ["Ga", 0.0, 0.8333, 0.4155], ["Ga", 1.0, 0.3333, 0.4155], ["N", 0.0, 0.5, 0.4023], ["N", 0.1667, 0.8333, 0.4023], ["N", 0.0, 0.0, 0.4023], ["N", 0.1667, 0.3333, 0.4023], ["N", 0.3333, 0.6667, 0.4023], ["N", 0.3333, 0.1667, 0.4023], ["N", 0.5, 0.5, 0.4023], ["N", 0.6667, 0.8333, 0.4023], ["N", 0.5, 0.0, 0.4023], ["N", 0.6667, 0.3333, 0.4023], ["N", 0.8333, 0.6667, 0.4023], ["N", 0.8333, 0.1667, 0.4023], ["Ga", 0.0, 0.5, 0.3622], ["Ga", 0.1667, 0.8333, 0.3622], ["Ga", 0.0, 0.0, 0.3622], ["Ga", 0.1667, 0.3333, 0.3622], ["Ga", 0.3333, 0.6667, 0.3622], ["Ga", 0.3333, 0.1667, 0.3622], ["Ga", 0.5, 0.5, 0.3622], ["Ga", 0.6667, 0.8333, 0.3622], ["Ga", 0.5, 0.0, 0.3622], ["Ga", 0.6667, 0.3333, 0.3622], ["Ga", 0.8333, 0.6667, 0.3622], ["Ga", 0.8333, 0.1667, 0.3622], ["N", 0.1667, 0.6667, 0.3491], ["N", 0.3333, 1.0, 0.3491], ["N", 0.1667, 0.1667, 0.3491], ["N", 0.3333, 0.5, 0.3491], ["N", 0.5, 0.8333, 0.3491], ["N", 0.5, 0.3333, 0.3491], ["N", 0.6667, 0.6667, 0.3491], ["N", 0.8333, 1.0, 0.3491], ["N", 0.6667, 0.1667, 0.3491], ["N", 0.8333, 0.5, 0.3491], ["N", 0.0, 0.8333, 0.3491], ["N", 1.0, 0.3333, 0.3491], ["H", 0.3333, 1.0, 0.3282], ["H", 0.1667, 0.1667, 0.3282], ["H", 0.3333, 0.5, 0.3282], ["H", 0.5, 0.8333, 0.3282], ["H", 0.6667, 0.6667, 0.3282], ["H", 0.6667, 0.1667, 0.3282], ["H", 0.8333, 0.5, 0.3282], ["H", 0.0, 0.8333, 0.3282], ["H", 1.0, 0.3333, 0.3282], ["Ga", 0.0053, 0.4963, 0.9974], ["Ga", 0.1715, 0.8341, 0.999], ["Ga", 0.0014, 0.9989, 0.0061], ["Ga", 0.1672, 0.3291, 0.997], ["Ga", 0.3333, 0.6644, 0.0064], ["Ga", 0.3377, 0.1629, 0.9996], ["Ga", 0.5012, 0.5007, 0.9989], ["Ga", 0.6702, 0.8247, 0.9984], ["Ga", 0.5046, 0.0031, 0.0006], ["Ga", 0.6665, 0.3366, 0.0038], ["Ga", 0.8283, 0.6578, 0.0006], ["Ga", 0.8331, 0.1681, 0.9994], ["N", 0.1675, 0.6677, 0.0133], ["N", 0.3354, 0.9962, 0.0139], ["N", 0.1703, 0.1639, 0.0132], ["N", 0.3313, 0.4964, 0.013], ["N", 0.5044, 0.8328, 0.0121], ["N", 0.496, 0.3332, 0.014], ["N", 0.6662, 0.6627, 0.0146], ["N", 0.8328, 0.9994, 0.0122], ["N", 0.6689, 0.167, 0.0143], ["N", 0.8409, 0.4985, 0.0139], ["N", 0.0008, 0.8296, 0.012], ["N", 0.002, 0.3288, 0.0125], ["Ga", 0.1648, 0.6663, 0.0536], ["Ga", 0.3335, 0.9997, 0.0533], ["Ga", 0.169, 0.1684, 0.0534], ["Ga", 0.3332, 0.4975, 0.0534], ["Ga", 0.502, 0.8347, 0.0534], ["Ga", 0.4989, 0.3336, 0.0535], ["Ga", 0.6662, 0.6658, 0.0535], ["Ga", 0.8318, 0.0003, 0.0534], ["Ga", 0.6674, 0.1668, 0.0538], ["Ga", 0.8353, 0.5, 0.0534], ["Ga", 0.0001, 0.8313, 0.0534], ["Ga", 0.0006, 0.3332, 0.0523], ["N", 0.0, 0.5, 0.0664], ["N", 0.1667, 0.8333, 0.0664], ["N", 0.0, 0.0, 0.0664], ["N", 0.1667, 0.3333, 0.0664], ["N", 0.3333, 0.6667, 0.0664], ["N", 0.3333, 0.1667, 0.0664], ["N", 0.5, 0.5, 0.0664], ["N", 0.6667, 0.8333, 0.0664], ["N", 0.5, 0.0, 0.0664], ["N", 0.6667, 0.3333, 0.0664], ["N", 0.8333, 0.6667, 0.0664], ["N", 0.8333, 0.1667, 0.0664], ["Ga", 0.0, 0.5, 0.1065], ["Ga", 0.1667, 0.8333, 0.1065], ["Ga", 0.0, 0.0, 0.1065], ["Ga", 0.1667, 0.3333, 0.1065], ["Ga", 0.3333, 0.6667, 0.1065], ["Ga", 0.3333, 0.1667, 0.1065], ["Ga", 0.5, 0.5, 0.1065], ["Ga", 0.6667, 0.8333, 0.1065], ["Ga", 0.5, 0.0, 0.1065], ["Ga", 0.6667, 0.3333, 0.1065], ["Ga", 0.8333, 0.6667, 0.1065], ["Ga", 0.8333, 0.1667, 0.1065], ["N", 0.1667, 0.6667, 0.1196], ["N", 0.3333, 1.0, 0.1196], ["N", 0.1667, 0.1667, 0.1196], ["N", 0.3333, 0.5, 0.1196], ["N", 0.5, 0.8333, 0.1196], ["N", 0.5, 0.3333, 0.1196], ["N", 0.6667, 0.6667, 0.1196], ["N", 0.8333, 1.0, 0.1196], ["N", 0.6667, 0.1667, 0.1196], ["N", 0.8333, 0.5, 0.1196], ["N", 0.0, 0.8333, 0.1196], ["N", 1.0, 0.3333, 0.1196], ["Ga", 0.1667, 0.6667, 0.1597], ["Ga", 0.3333, 1.0, 0.1597], ["Ga", 0.1667, 0.1667, 0.1597], ["Ga", 0.3333, 0.5, 0.1597], ["Ga", 0.5, 0.8333, 0.1597], ["Ga", 0.5, 0.3333, 0.1597], ["Ga", 0.6667, 0.6667, 0.1597], ["Ga", 0.8333, 1.0, 0.1597], ["Ga", 0.6667, 0.1667, 0.1597], ["Ga", 0.8333, 0.5, 0.1597], ["Ga", 0.0, 0.8333, 0.1597], ["Ga", 1.0, 0.3333, 0.1597], ["N", 0.0, 0.5, 0.1728], ["N", 0.1667, 0.8333, 0.1728], ["N", 0.0, 0.0, 0.1728], ["N", 0.1667, 0.3333, 0.1728], ["N", 0.3333, 0.6667, 0.1728], ["N", 0.3333, 0.1667, 0.1728], ["N", 0.5, 0.5, 0.1728], ["N", 0.6667, 0.8333, 0.1728], ["N", 0.5, 0.0, 0.1728], ["N", 0.6667, 0.3333, 0.1728], ["N", 0.8333, 0.6667, 0.1728], ["N", 0.8333, 0.1667, 0.1728], ["Ga", 0.0, 0.5, 0.213], ["Ga", 0.1667, 0.8333, 0.213], ["Ga", 0.0, 0.0, 0.213], ["Ga", 0.1667, 0.3333, 0.213], ["Ga", 0.3333, 0.6667, 0.213], ["Ga", 0.3333, 0.1667, 0.213], ["Ga", 0.5, 0.5, 0.213], ["Ga", 0.6667, 0.8333, 0.213], ["Ga", 0.5, 0.0, 0.213], ["Ga", 0.6667, 0.3333, 0.213], ["Ga", 0.8333, 0.6667, 0.213], ["Ga", 0.8333, 0.1667, 0.213], ["N", 0.1667, 0.6667, 0.2261], ["N", 0.3333, 1.0, 0.2261], ["N", 0.1667, 0.1667, 0.2261], ["N", 0.3333, 0.5, 0.2261], ["N", 0.5, 0.8333, 0.2261], ["N", 0.5, 0.3333, 0.2261], ["N", 0.6667, 0.6667, 0.2261], ["N", 0.8333, 1.0, 0.2261], ["N", 0.6667, 0.1667, 0.2261], ["N", 0.8333, 0.5, 0.2261], ["N", 0.0, 0.8333, 0.2261], ["N", 1.0, 0.3333, 0.2261], ["H", 0.3333, 1.0, 0.247], ["H", 0.1667, 0.1667, 0.247], ["H", 0.3333, 0.5, 0.247], ["H", 0.5, 0.8333, 0.247], ["H", 0.6667, 0.6667, 0.247], ["H", 0.6667, 0.1667, 0.247], ["H", 0.8333, 0.5, 0.247], ["H", 0.0, 0.8333, 0.247], ["H", 1.0, 0.3333, 0.247], ["Sr", 0.6864, 0.8753, 0.7798], ["Ta", 0.1742, 0.0232, 0.6888], ["O", 0.3609, 0.689, 0.8589], ["O", 0.837, 0.8233, 0.6004], ["O", 0.6125, 0.4786, 0.9144], ["Sr", 0.0166, 0.8204, 0.7478], ["O", 0.2842, 0.0413, 0.9101], ["O", 0.0422, 0.5049, 0.9617], ["O", 0.6087, 0.1483, 0.7953], ["Sr", 0.7101, 0.5117, 0.6384], ["O", 0.8427, 0.5019, 0.777], ["O", 0.1763, 0.5513, 0.6575], ["O", 0.7015, 0.3712, 0.8317], ["Ta", 0.0549, 0.6562, 0.8613], ["Sr", 0.0423, 0.1167, 0.6363], ["O", 0.6163, 0.3097, 0.6714], ["O", 0.6967, 0.6617, 0.7703], ["O", 0.3479, 0.1232, 0.7936], ["O", 0.1589, 0.2012, 0.8277], ["Ta", 0.6928, 0.237, 0.9435], ["O", 0.5766, 0.7075, 0.9123], ["O", 0.3617, 0.6851, 0.6133], ["O", 0.1788, 0.0512, 0.6042], ["Sr", 0.6824, 0.1437, 0.6437], ["O", 0.1797, 0.8486, 0.857], ["O", 0.5605, 0.1381, 0.9155], ["O", 0.3245, 0.4961, 0.8154], ["O", 0.4414, 0.785, 0.7978], ["Ta", 0.7005, 0.5016, 0.7569], ["Sr", 0.3645, 0.3146, 0.9324], ["Sr", 0.8028, 0.3849, 0.7021], ["Sr", 0.1558, 0.405, 0.8536], ["O", 0.8066, 0.1706, 0.961], ["Sr", 0.6485, 0.936, 0.9285], ["O", 0.8048, 0.593, 0.7251], ["Sr", 0.805, 0.7811, 0.6919], ["O", 0.9139, 0.3279, 0.6631], ["O", 0.4648, 0.0016, 0.615], ["Sr", 0.2355, 0.8729, 0.8057], ["O", 0.1915, 0.843, 0.9609], ["Sr", 0.4283, 0.9554, 0.8744], ["O", 0.9994, 0.5377, 0.6136], ["Sr", 0.2627, 0.7982, 0.637], ["O", 0.0521, 0.834, 0.6994], ["O", 0.8425, 0.7512, 0.9179], ["Sr", 0.779, 0.6105, 0.8161], ["O", 0.6603, 0.3109, 0.6137], ["Sr", 0.9807, 0.6417, 0.9334], ["O", 0.293, 0.9864, 0.6668], ["Sr", 0.8556, 0.3165, 0.8063], ["Sr", 0.3299, 0.6848, 0.7491], ["O", 0.624, 0.7047, 0.8301], ["O", 0.8088, 0.925, 0.7322], ["O", 0.5824, 0.3303, 0.7378], ["O", 0.505, 0.4656, 0.6133], ["Sr", 0.331, 0.6131, 0.9095], ["Sr", 0.4674, 0.375, 0.6987], ["Ta", 0.6728, 0.6406, 0.9371], ["Sr", 0.3123, 0.3306, 0.78], ["O", 0.5029, 0.5192, 0.9621], ["O", 0.3818, 0.8511, 0.9204], ["Sr", 0.0835, 0.2264, 0.7234], ["Sr", 0.1945, 0.0911, 0.8692], ["O", 0.5223, 0.0261, 0.9629], ["O", 0.9409, 0.9891, 0.8556], ["Ta", 0.041, 0.4203, 0.6351], ["O", 0.6473, 0.9561, 0.8652], ["O", 0.6826, 0.9696, 0.6811], ["O", 0.2627, 0.2207, 0.6694], ["Ta", 0.7156, 0.0108, 0.7176], ["O", 0.4445, 0.1596, 0.8489], ["O", 0.8027, 0.6272, 0.9645], ["O", 0.3459, 0.1321, 0.9631], ["O", 0.2262, 0.3596, 0.8965], ["O", 0.1786, 0.3061, 0.9613], ["O", 0.643, 0.3337, 0.9665], ["Ta", 0.8373, 0.0809, 0.8642], ["O", 0.2266, 0.8239, 0.7592], ["Ta", 0.4431, 0.6747, 0.8266], ["O", 0.8989, 0.266, 0.8539], ["Sr", 0.4287, 0.0719, 0.7496], ["O", 0.0964, 0.5791, 0.8912], ["O", 0.2784, 0.4424, 0.7398], ["Sr", 0.7477, 0.7568, 0.8757], ["O", 0.5519, 0.9299, 0.7392], ["O", 0.0612, 0.5713, 0.8293], ["O", 0.0027, 0.0281, 0.6815], ["O", 0.8453, 0.0627, 0.8119], ["Sr", 0.0241, 0.3144, 0.9288], ["Sr", 0.3953, 0.5424, 0.6442], ["O", 0.5568, 0.401, 0.792], ["Ta", 0.3474, 0.983, 0.9399], ["O", 0.8728, 0.6232, 0.8648], ["Sr", 0.4152, 0.1895, 0.6354], ["O", 0.6882, 0.8097, 0.9623], ["O", 0.5999, 0.5879, 0.6724], ["O", 0.0612, 0.1331, 0.7727], ["O", 1.0, 0.8811, 0.8032], ["O", 0.8333, 0.2013, 0.724], ["O", 0.8825, 0.196, 0.6145], ["Sr", 0.6814, 0.3568, 0.8804], ["O", 0.2434, 0.1041, 0.7235], ["Ta", 0.5261, 0.2357, 0.8132], ["Ta", 0.0133, 0.0587, 0.8077], ["O", 0.8651, 0.0969, 0.9016], ["O", 0.161, 0.3604, 0.6162], ["O", 0.8243, 0.3685, 0.9205]]}, "structure_after_r2scan": {"lattice_angstrom": [[9.567, 5.524, 0.0], [-9.567, 5.524, 0.0], [0.0, 0.0, 48.78]], "sites_fractional": [["Ga", 0.9951, 0.5093, 0.5741], ["Ga", 0.1694, 0.8369, 0.5678], ["Ga", 0.0165, 0.0021, 0.5745], ["Ga", 0.1632, 0.3437, 0.576], ["Ga", 0.3479, 0.6725, 0.5771], ["Ga", 0.3105, 0.1547, 0.5726], ["Ga", 0.4914, 0.486, 0.5762], ["Ga", 0.6844, 0.8263, 0.5767], ["Ga", 0.4993, 0.9994, 0.5786], ["Ga", 0.6591, 0.3261, 0.5771], ["Ga", 0.825, 0.6797, 0.5747], ["Ga", 0.8382, 0.1726, 0.5774], ["N", 0.1724, 0.6698, 0.5627], ["N", 0.3358, 0.0012, 0.5606], ["N", 0.1612, 0.1802, 0.5596], ["N", 0.3322, 0.5009, 0.5625], ["N", 0.5151, 0.8401, 0.5639], ["N", 0.4892, 0.3187, 0.5621], ["N", 0.6519, 0.6533, 0.5601], ["N", 0.8436, 0.0045, 0.5643], ["N", 0.6682, 0.1637, 0.5632], ["N", 0.8259, 0.5065, 0.5635], ["N", 0.0007, 0.832, 0.5603], ["N", 0.9974, 0.3426, 0.5623], ["Ga", 0.1681, 0.6652, 0.5217], ["Ga", 0.3366, 0.0022, 0.5209], ["Ga", 0.1661, 0.1694, 0.5208], ["Ga", 0.3335, 0.4997, 0.5227], ["Ga", 0.5031, 0.8351, 0.5236], ["Ga", 0.4993, 0.3322, 0.5225], ["Ga", 0.6636, 0.6649, 0.5213], ["Ga", 0.834, 0.0012, 0.5232], ["Ga", 0.6668, 0.1658, 0.5233], ["Ga", 0.8309, 0.5004, 0.5228], ["Ga", 0.9984, 0.8329, 0.5204], ["Ga", 0.9997, 0.3335, 0.5224], ["N", 0.0, 0.5, 0.5088], ["N", 0.1667, 0.8333, 0.5088], ["N", 0.0, 0.0, 0.5088], ["N", 0.1667, 0.3333, 0.5088], ["N", 0.3333, 0.6667, 0.5088], ["N", 0.3333, 0.1667, 0.5088], ["N", 0.5, 0.5, 0.5088], ["N", 0.6667, 0.8333, 0.5088], ["N", 0.5, 0.0, 0.5088], ["N", 0.6667, 0.3333, 0.5088], ["N", 0.8333, 0.6667, 0.5088], ["N", 0.8333, 0.1667, 0.5088], ["Ga", 0.0, 0.5, 0.4687], ["Ga", 0.1667, 0.8333, 0.4687], ["Ga", 0.0, 0.0, 0.4687], ["Ga", 0.1667, 0.3333, 0.4687], ["Ga", 0.3333, 0.6667, 0.4687], ["Ga", 0.3333, 0.1667, 0.4687], ["Ga", 0.5, 0.5, 0.4687], ["Ga", 0.6667, 0.8333, 0.4687], ["Ga", 0.5, 0.0, 0.4687], ["Ga", 0.6667, 0.3333, 0.4687], ["Ga", 0.8333, 0.6667, 0.4687], ["Ga", 0.8333, 0.1667, 0.4687], ["N", 0.1667, 0.6667, 0.4556], ["N", 0.3333, 1.0, 0.4556], ["N", 0.1667, 0.1667, 0.4556], ["N", 0.3333, 0.5, 0.4556], ["N", 0.5, 0.8333, 0.4556], ["N", 0.5, 0.3333, 0.4556], ["N", 0.6667, 0.6667, 0.4556], ["N", 0.8333, 1.0, 0.4556], ["N", 0.6667, 0.1667, 0.4556], ["N", 0.8333, 0.5, 0.4556], ["N", 0.0, 0.8333, 0.4556], ["N", 1.0, 0.3333, 0.4556], ["Ga", 0.1667, 0.6667, 0.4155], ["Ga", 0.3333, 1.0, 0.4155], ["Ga", 0.1667, 0.1667, 0.4155], ["Ga", 0.3333, 0.5, 0.4155], ["Ga", 0.5, 0.8333, 0.4155], ["Ga", 0.5, 0.3333, 0.4155], ["Ga", 0.6667, 0.6667, 0.4155], ["Ga", 0.8333, 1.0, 0.4155], ["Ga", 0.6667, 0.1667, 0.4155], ["Ga", 0.8333, 0.5, 0.4155], ["Ga", 0.0, 0.8333, 0.4155], ["Ga", 1.0, 0.3333, 0.4155], ["N", 0.0, 0.5, 0.4023], ["N", 0.1667, 0.8333, 0.4023], ["N", 0.0, 0.0, 0.4023], ["N", 0.1667, 0.3333, 0.4023], ["N", 0.3333, 0.6667, 0.4023], ["N", 0.3333, 0.1667, 0.4023], ["N", 0.5, 0.5, 0.4023], ["N", 0.6667, 0.8333, 0.4023], ["N", 0.5, 0.0, 0.4023], ["N", 0.6667, 0.3333, 0.4023], ["N", 0.8333, 0.6667, 0.4023], ["N", 0.8333, 0.1667, 0.4023], ["Ga", 0.0, 0.5, 0.3622], ["Ga", 0.1667, 0.8333, 0.3622], ["Ga", 0.0, 0.0, 0.3622], ["Ga", 0.1667, 0.3333, 0.3622], ["Ga", 0.3333, 0.6667, 0.3622], ["Ga", 0.3333, 0.1667, 0.3622], ["Ga", 0.5, 0.5, 0.3622], ["Ga", 0.6667, 0.8333, 0.3622], ["Ga", 0.5, 0.0, 0.3622], ["Ga", 0.6667, 0.3333, 0.3622], ["Ga", 0.8333, 0.6667, 0.3622], ["Ga", 0.8333, 0.1667, 0.3622], ["N", 0.1667, 0.6667, 0.3491], ["N", 0.3333, 1.0, 0.3491], ["N", 0.1667, 0.1667, 0.3491], ["N", 0.3333, 0.5, 0.3491], ["N", 0.5, 0.8333, 0.3491], ["N", 0.5, 0.3333, 0.3491], ["N", 0.6667, 0.6667, 0.3491], ["N", 0.8333, 1.0, 0.3491], ["N", 0.6667, 0.1667, 0.3491], ["N", 0.8333, 0.5, 0.3491], ["N", 0.0, 0.8333, 0.3491], ["N", 1.0, 0.3333, 0.3491], ["H", 0.3333, 1.0, 0.3282], ["H", 0.1667, 0.1667, 0.3282], ["H", 0.3333, 0.5, 0.3282], ["H", 0.5, 0.8333, 0.3282], ["H", 0.6667, 0.6667, 0.3282], ["H", 0.6667, 0.1667, 0.3282], ["H", 0.8333, 0.5, 0.3282], ["H", 0.0, 0.8333, 0.3282], ["H", 1.0, 0.3333, 0.3282], ["Ga", 0.0054, 0.4973, 0.9972], ["Ga", 0.1708, 0.8351, 0.9991], ["Ga", 0.0013, 0.0003, 0.0056], ["Ga", 0.1661, 0.3296, 0.9967], ["Ga", 0.3327, 0.6652, 0.006], ["Ga", 0.3371, 0.1641, 0.9996], ["Ga", 0.5006, 0.502, 0.9987], ["Ga", 0.6696, 0.8258, 0.998], ["Ga", 0.5036, 0.004, 0.0003], ["Ga", 0.6662, 0.3379, 0.0034], ["Ga", 0.8276, 0.6591, 0.0002], ["Ga", 0.8322, 0.1691, 0.9991], ["N", 0.1672, 0.6686, 0.0132], ["N", 0.3351, 0.9975, 0.0138], ["N", 0.1701, 0.165, 0.0131], ["N", 0.3307, 0.4971, 0.0129], ["N", 0.5039, 0.8339, 0.0119], ["N", 0.4961, 0.3345, 0.0138], ["N", 0.6657, 0.6639, 0.0144], ["N", 0.8324, 0.0004, 0.012], ["N", 0.6682, 0.1683, 0.0141], ["N", 0.8404, 0.4997, 0.0136], ["N", 0.0002, 0.8309, 0.012], ["N", 0.0013, 0.3296, 0.0124], ["Ga", 0.1648, 0.6665, 0.0534], ["Ga", 0.3336, 0.9999, 0.0532], ["Ga", 0.1689, 0.1685, 0.0533], ["Ga", 0.333, 0.4976, 0.0532], ["Ga", 0.5019, 0.8348, 0.0531], ["Ga", 0.4989, 0.3338, 0.0533], ["Ga", 0.6661, 0.6659, 0.0533], ["Ga", 0.8317, 0.0005, 0.0531], ["Ga", 0.6673, 0.167, 0.0535], ["Ga", 0.8352, 0.5002, 0.0531], ["Ga", 0.9999, 0.8314, 0.0532], ["Ga", 0.0004, 0.3332, 0.0521], ["N", 0.0, 0.5, 0.0664], ["N", 0.1667, 0.8333, 0.0664], ["N", 0.0, 0.0, 0.0664], ["N", 0.1667, 0.3333, 0.0664], ["N", 0.3333, 0.6667, 0.0664], ["N", 0.3333, 0.1667, 0.0664], ["N", 0.5, 0.5, 0.0664], ["N", 0.6667, 0.8333, 0.0664], ["N", 0.5, 0.0, 0.0664], ["N", 0.6667, 0.3333, 0.0664], ["N", 0.8333, 0.6667, 0.0664], ["N", 0.8333, 0.1667, 0.0664], ["Ga", 0.0, 0.5, 0.1065], ["Ga", 0.1667, 0.8333, 0.1065], ["Ga", 0.0, 0.0, 0.1065], ["Ga", 0.1667, 0.3333, 0.1065], ["Ga", 0.3333, 0.6667, 0.1065], ["Ga", 0.3333, 0.1667, 0.1065], ["Ga", 0.5, 0.5, 0.1065], ["Ga", 0.6667, 0.8333, 0.1065], ["Ga", 0.5, 0.0, 0.1065], ["Ga", 0.6667, 0.3333, 0.1065], ["Ga", 0.8333, 0.6667, 0.1065], ["Ga", 0.8333, 0.1667, 0.1065], ["N", 0.1667, 0.6667, 0.1196], ["N", 0.3333, 1.0, 0.1196], ["N", 0.1667, 0.1667, 0.1196], ["N", 0.3333, 0.5, 0.1196], ["N", 0.5, 0.8333, 0.1196], ["N", 0.5, 0.3333, 0.1196], ["N", 0.6667, 0.6667, 0.1196], ["N", 0.8333, 1.0, 0.1196], ["N", 0.6667, 0.1667, 0.1196], ["N", 0.8333, 0.5, 0.1196], ["N", 0.0, 0.8333, 0.1196], ["N", 1.0, 0.3333, 0.1196], ["Ga", 0.1667, 0.6667, 0.1597], ["Ga", 0.3333, 1.0, 0.1597], ["Ga", 0.1667, 0.1667, 0.1597], ["Ga", 0.3333, 0.5, 0.1597], ["Ga", 0.5, 0.8333, 0.1597], ["Ga", 0.5, 0.3333, 0.1597], ["Ga", 0.6667, 0.6667, 0.1597], ["Ga", 0.8333, 1.0, 0.1597], ["Ga", 0.6667, 0.1667, 0.1597], ["Ga", 0.8333, 0.5, 0.1597], ["Ga", 0.0, 0.8333, 0.1597], ["Ga", 1.0, 0.3333, 0.1597], ["N", 0.0, 0.5, 0.1728], ["N", 0.1667, 0.8333, 0.1728], ["N", 0.0, 0.0, 0.1728], ["N", 0.1667, 0.3333, 0.1728], ["N", 0.3333, 0.6667, 0.1728], ["N", 0.3333, 0.1667, 0.1728], ["N", 0.5, 0.5, 0.1728], ["N", 0.6667, 0.8333, 0.1728], ["N", 0.5, 0.0, 0.1728], ["N", 0.6667, 0.3333, 0.1728], ["N", 0.8333, 0.6667, 0.1728], ["N", 0.8333, 0.1667, 0.1728], ["Ga", 0.0, 0.5, 0.213], ["Ga", 0.1667, 0.8333, 0.213], ["Ga", 0.0, 0.0, 0.213], ["Ga", 0.1667, 0.3333, 0.213], ["Ga", 0.3333, 0.6667, 0.213], ["Ga", 0.3333, 0.1667, 0.213], ["Ga", 0.5, 0.5, 0.213], ["Ga", 0.6667, 0.8333, 0.213], ["Ga", 0.5, 0.0, 0.213], ["Ga", 0.6667, 0.3333, 0.213], ["Ga", 0.8333, 0.6667, 0.213], ["Ga", 0.8333, 0.1667, 0.213], ["N", 0.1667, 0.6667, 0.2261], ["N", 0.3333, 1.0, 0.2261], ["N", 0.1667, 0.1667, 0.2261], ["N", 0.3333, 0.5, 0.2261], ["N", 0.5, 0.8333, 0.2261], ["N", 0.5, 0.3333, 0.2261], ["N", 0.6667, 0.6667, 0.2261], ["N", 0.8333, 1.0, 0.2261], ["N", 0.6667, 0.1667, 0.2261], ["N", 0.8333, 0.5, 0.2261], ["N", 0.0, 0.8333, 0.2261], ["N", 1.0, 0.3333, 0.2261], ["H", 0.3333, 1.0, 0.247], ["H", 0.1667, 0.1667, 0.247], ["H", 0.3333, 0.5, 0.247], ["H", 0.5, 0.8333, 0.247], ["H", 0.6667, 0.6667, 0.247], ["H", 0.6667, 0.1667, 0.247], ["H", 0.8333, 0.5, 0.247], ["H", 0.0, 0.8333, 0.247], ["H", 1.0, 0.3333, 0.247], ["Sr", 0.6644, 0.8755, 0.7801], ["Ta", 0.1449, 0.0155, 0.6881], ["O", 0.3467, 0.6904, 0.8603], ["O", 0.8032, 0.7888, 0.6032], ["O", 0.6085, 0.4798, 0.9143], ["Sr", 0.983, 0.8013, 0.7491], ["O", 0.2735, 0.038, 0.9103], ["O", 0.0431, 0.5062, 0.9614], ["O", 0.5911, 0.1473, 0.795], ["Sr", 0.6872, 0.5046, 0.6386], ["O", 0.8201, 0.5041, 0.7758], ["O", 0.1599, 0.5346, 0.6563], ["O", 0.6843, 0.3704, 0.8307], ["Ta", 0.0418, 0.6583, 0.861], ["Sr", 0.031, 0.1101, 0.635], ["O", 0.5817, 0.2892, 0.6711], ["O", 0.6657, 0.6564, 0.7696], ["O", 0.3278, 0.1188, 0.7939], ["O", 0.1407, 0.2012, 0.8273], ["Ta", 0.6877, 0.2367, 0.9433], ["O", 0.5713, 0.708, 0.9121], ["O", 0.3651, 0.6833, 0.6133], ["O", 0.168, 0.0473, 0.6023], ["Sr", 0.6662, 0.1382, 0.6442], ["O", 0.1622, 0.8509, 0.8576], ["O", 0.5508, 0.1407, 0.9157], ["O", 0.3142, 0.5002, 0.8167], ["O", 0.4213, 0.7863, 0.7992], ["Ta", 0.6706, 0.4963, 0.7567], ["Sr", 0.3599, 0.3165, 0.9323], ["Sr", 0.7681, 0.3756, 0.7023], ["Sr", 0.1401, 0.4081, 0.8535], ["O", 0.8038, 0.1718, 0.9608], ["Sr", 0.6406, 0.9366, 0.9279], ["O", 0.7716, 0.5854, 0.7244], ["Sr", 0.7741, 0.7746, 0.6917], ["O", 0.886, 0.3385, 0.662], ["O", 0.4529, 0.995, 0.6146], ["Sr", 0.2136, 0.8687, 0.8063], ["O", 0.1868, 0.8445, 0.961], ["Sr", 0.4103, 0.9565, 0.8745], ["O", 0.9962, 0.5382, 0.6125], ["Sr", 0.2595, 0.7857, 0.6385], ["O", 0.023, 0.8318, 0.7014], ["O", 0.8388, 0.7523, 0.9174], ["Sr", 0.758, 0.6086, 0.8155], ["O", 0.6518, 0.3076, 0.6134], ["Sr", 0.9781, 0.6409, 0.9332], ["O", 0.251, 0.9677, 0.6648], ["Sr", 0.8368, 0.3182, 0.805], ["Sr", 0.3001, 0.6744, 0.7519], ["O", 0.6114, 0.709, 0.8304], ["O", 0.7821, 0.9224, 0.732], ["O", 0.5541, 0.3241, 0.7377], ["O", 0.4821, 0.4462, 0.6124], ["Sr", 0.3242, 0.614, 0.9091], ["Sr", 0.4364, 0.3574, 0.6981], ["Ta", 0.67, 0.6422, 0.9368], ["Sr", 0.2846, 0.3242, 0.7822], ["O", 0.4988, 0.5208, 0.962], ["O", 0.3749, 0.8514, 0.9206], ["Sr", 0.0488, 0.2127, 0.7264], ["Sr", 0.1856, 0.1045, 0.8702], ["O", 0.5191, 0.0276, 0.9627], ["O", 0.9272, 0.9924, 0.8548], ["Ta", 0.0179, 0.4092, 0.6342], ["O", 0.6289, 0.9608, 0.8634], ["O", 0.6466, 0.958, 0.6815], ["O", 0.2385, 0.2098, 0.6668], ["Ta", 0.6827, 0.0024, 0.7178], ["O", 0.429, 0.1612, 0.8492], ["O", 0.8011, 0.6306, 0.9642], ["O", 0.3434, 0.1352, 0.963], ["O", 0.2163, 0.3534, 0.8955], ["O", 0.1721, 0.303, 0.9609], ["O", 0.6437, 0.3383, 0.9662], ["Ta", 0.8188, 0.0832, 0.862], ["O", 0.2001, 0.8182, 0.7599], ["Ta", 0.4303, 0.6793, 0.8279], ["O", 0.8809, 0.27, 0.8529], ["Sr", 0.3992, 0.0651, 0.7495], ["O", 0.0844, 0.5786, 0.8905], ["O", 0.232, 0.4291, 0.7436], ["Sr", 0.7445, 0.7627, 0.8754], ["O", 0.522, 0.9203, 0.7401], ["O", 0.0529, 0.5799, 0.8285], ["O", 0.976, 0.0209, 0.6798], ["O", 0.8237, 0.0608, 0.8133], ["Sr", 0.0168, 0.3098, 0.9281], ["Sr", 0.3713, 0.5213, 0.6435], ["O", 0.5336, 0.3959, 0.7918], ["Ta", 0.3419, 0.985, 0.9398], ["O", 0.8581, 0.621, 0.8639], ["Sr", 0.3955, 0.1768, 0.6353], ["O", 0.6851, 0.8123, 0.9617], ["O", 0.5739, 0.5729, 0.6725], ["O", 0.0314, 0.1213, 0.774], ["O", 0.9745, 0.8729, 0.8039], ["O", 0.7996, 0.1932, 0.7238], ["O", 0.8724, 0.1985, 0.6151], ["Sr", 0.676, 0.3574, 0.8796], ["O", 0.2257, 0.1087, 0.7215], ["Ta", 0.5073, 0.2326, 0.813], ["Ta", 0.9901, 0.0511, 0.8095], ["O", 0.8492, 0.0979, 0.8996], ["O", 0.1457, 0.3537, 0.6149], ["O", 0.8189, 0.3663, 0.9201]]}, "definitions": "The barrier for holes is the channel's valence edge less the insulator's, and that for electrons is the insulator's conduction edge less the channel's. By our own rule, the glass's valence edge passes over one filled level for every 20 anions, which in oxides usually puts it 0.2 to 0.7 eV under the highest, and with nitrogen can put it further. Its conduction edge passes over up to as many empty levels that are spread over fewer than ten atoms.", "run_times": ["r²SCAN and HSE06 on the channel's crystal (4 atoms): 11 s on 16 vCPUs (Intel Xeon).", "melt, quench and vibrations of the glass with PET-MAD, 6 runs (98 atoms): 1,728 to 2,597 s each on 4 vCPUs (AMD EPYC).", "r²SCAN relaxation of the glass in the DFT code, 6 runs (98 atoms): 330 to 1,029 s each on 16 vCPUs (AMD EPYC, Intel Xeon).", "levels of the glass in the DFT code, once with HSE06 and twice with dielectric-dependent PBE0, 6 runs (98 atoms): 235 to 674 s each on 16 vCPUs (AMD EPYC, Intel Xeon).", "melt and quench of the insulator on the channel with PET-MAD, 10 runs (275 atoms): 789 to 1,311 s each on 16 vCPUs (AMD EPYC, Intel Xeon).", "r²SCAN relaxation of the stack in the DFT code, 10 runs (365 atoms): 543 to 1,042 s each on 16 vCPUs (AMD EPYC, Intel Xeon)."]}